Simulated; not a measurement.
{"formula": "C12H15IO6", "space_group": "P2_1", "property": "Bader charges", "method": {"name": "r²SCAN+rVV10, with Bader's analysis of the density", "program": "our DFT code", "known_error": "In our tests on over 100 crystals, our DFT code's and VASP's mean charges of an element differed by 0.01 e in the median, and by about 0.3 e at most, in perchlorates, where our DFT code's match a calculation with all the electrons."}, "notes": ["Sites are numbered by element in the order of the structure's list, and are given only where an element's atoms differ by 0.05 e or more.", "A Bader charge is not an oxidation state: in a salt it's usually smaller, and in an alloy it also counts how the atoms share the space.", "Our own script averages the atoms' charges, and gives any maximum of the density on a bond between two like atoms of a non-metal or metalloid to those atoms.", "The values leave out spin–orbit coupling.", "The remaining notes are on the crystal's structure and ground state.", "In a crystal of molecules, the gap in r²SCAN+rVV10 was typically 35 to 45% narrower than by G₀W₀ in our tests."], "structure": {"cell": {"a": 9.933, "b": 4.555, "c": 14.04, "beta": 106.77}, "sites": [["C", "2a", 0.0485, 0, 0.2844], ["C", "2a", 0.0565, 0.9971, 0.3948], ["C", "2a", 0.08, 0.519, 0.9253], ["C", "2a", 0.1282, 0.3413, 0.8614], ["C", "2a", 0.1566, 0.5387, 0.0251], ["C", "2a", 0.1869, 0.1592, 0.4534], ["C", "2a", 0.2531, 0.1835, 0.8988], ["C", "2a", 0.2799, 0.3803, 0.0618], ["C", "2a", 0.2965, 0.0446, 0.3202], ["C", "2a", 0.3179, 0.0378, 0.432], ["C", "2a", 0.3285, 0.2014, 0.9985], ["C", "2a", 0.4154, 0.8982, 0.2902], ["H", "2a", 0.0173, 0.1406, 0.1019], ["H", "2a", 0.0281, 0.224, 0.254], ["H", "2a", 0.0625, 0.7671, 0.4183], ["H", "2a", 0.1272, 0.4635, 0.5855], ["H", "2a", 0.1192, 0.6796, 0.0741], ["H", "2a", 0.1576, 0.9797, 0.5757], ["H", "2a", 0.1779, 0.3904, 0.4317], ["H", "2a", 0.2849, 0.2754, 0.2959], ["H", "2a", 0.3402, 0.3986, 0.1393], ["H", "2a", 0.3946, 0.9114, 0.2094], ["H", "2a", 0.3857, 0.7376, 0.5369], ["H", "2a", 0.4066, 0.1797, 0.4687], ["H", "2a", 0.3805, 0.3935, 0.6525], ["H", "2a", 0.4256, 0.0793, 0.0262], ["H", "2a", 0.4196, 0.6672, 0.3119], ["O", "2a", 0.0615, 0.3104, 0.7622], ["O", "2a", 0.0646, 0.6278, 0.5891], ["O", "2a", 0.1728, 0.8839, 0.2687], ["O", "2a", 0.2043, 0.1527, 0.5584], ["O", "2a", 0.3444, 0.7439, 0.4652], ["O", "2a", 0.4544, 0.539, 0.6605], ["I", "2a", 0.3311, 0.9316, 0.8018]], "relaxed_in": "r²SCAN+rVV10", "starting_structure": "a measured one from the Crystallography Open Database"}, "values": {"mean_charges_e": {"C": 0.31, "H": 0.21, "O": -1.17, "I": 0.16}, "charges_of_unlike_sites_e": {"C1": 1.03, "C2": 0.54, "C3": -0.02, "C4": 0.52, "C5": -0.03, "C6": 0.48, "C7": -0.24, "C8": -0.03, "C9": 0.49, "C10": 0.53, "C11": 0.0, "C12": 0.51, "H1": 0.07, "H2": 0.06, "H3": 0.05, "H4": 0.63, "H5": 0.07, "H6": 0.63, "H7": 0.07, "H8": 0.03, "H9": 0.04, "H10": 0.04, "H11": 0.61, "H12": 0.06, "H13": 0.61, "H14": 0.07, "H15": 0.04, "O1": -1.18, "O2": -1.2, "O3": -1.11, "O4": -1.19, "O5": -1.18, "O6": -1.17}, "mean_basin_volumes_Å3": {"C": 8.4, "H": 5.0, "O": 14.5, "I": 40.9}}, "ground_state": {"method": "r²SCAN+rVV10", "program": "our DFT code", "energy_above_hull_meV_per_atom": 236, "magnetic_order": "none"}, "notes_on_the_results": {"notes": ["The remaining notes are on the crystal's structure and ground state.", "Its volume ends 6% smaller than in the measured structure from which it began. The calculation leaves out thermal and zero-point expansion."]}, "run_times": {"this_property": ["Our DFT code, r²SCAN+rVV10 single point with Bader charges (68 atoms, 60 k-points): 55 s on 16 vCPUs (Intel Xeon)."]}}